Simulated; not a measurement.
{"formula": "K2Sn2S5", "space_group": "C2/c", "property": "relaxed structure and ground state", "method": {"name": "r²SCAN+rVV10", "program": "dft", "spin_orbit_shift_from": {"band gap": "r²SCAN+rVV10+SOC", "formation energy": "r²SCAN+rVV10+SOC"}, "in_general": "The crystal is relaxed with density functional theory in a plane-wave PAW code, using r²SCAN+rVV10, with spin. That is r²SCAN, a meta-GGA functional, with the nonlocal rVV10 term for dispersion forces. DFT starts from a learned potential's guess (PET-MAD or PET-OMat) where that lies near the starting structure, and from the starting structure too where the guess goes far. A few collinear magnetic orders are tried wherever a moment survives, and the relaxation keeps the starting symmetry unless such an order lowers it. All this is at 0 K, for perfectly ordered crystals, without zero-point energy, spin–orbit coupling or a Hubbard U."}, "structure": {"cell": {"a": 11.04, "b": 7.705, "c": 11.628, "beta": 108.19}, "sites": [["K", "8f", 0.2219, 0.1653, 0.3177], ["Sn", "8f", 0.0934, 0.3419, 0.9416], ["S", "4e", 0, 0.8236, 0.25], ["S", "8f", 0.02, 0.3677, 0.1191], ["S", "8f", 0.1965, 0.0476, 0.0396]], "relaxed_in": "r²SCAN+rVV10", "starting_structure": "a calculated one from the Materials Project", "before_relaxation": {"space_group": "C2/c", "cell": {"a": 11.124, "b": 7.84, "c": 11.684, "beta": 108.38}, "sites": [["K", "8f", 0.2193, 0.165, 0.3168], ["Sn", "8f", 0.0939, 0.3439, 0.9422], ["S", "4e", 0, 0.8164, 0.25], ["S", "8f", 0.0191, 0.3687, 0.1175], ["S", "8f", 0.1964, 0.0512, 0.0379]]}}, "values": {"volume_Å3_per_atom": 26.1, "density_g_per_cm3": 3.36, "formation_energy_eV_per_atom": -0.933, "cohesive_energy_eV_per_atom": 3.62, "band_gap_eV": 1.88, "least_direct_gap_eV": 2.14, "formation_energy_with_spin_orbit_eV_per_atom": -0.93, "band_gap_with_spin_orbit_eV": 1.89, "magnetic_order": "none"}, "notes_on_the_results": {"notes": ["Relaxed K₂Sn₂S₅: space group C2/c, 18 atoms in the primitive cell, 26.10 Å³ per atom, 3.36 g/cm³", "Neighbours: K has 8 S at 3.09 to 3.61 Å [1 more S at 4.00 Å]. Sn has 5 S at 2.42 to 2.63 Å [SnS₅ trigonal bipyramid]. S1 has 2 Sn at 2.49 Å (118° apart) and 4 K (2 at 3.51 and 2 at 3.61 Å). S2 has 2 Sn at 2.45 and 2.55 Å (96° apart) and 3 K (1 at 3.09, 1 at 3.37 and 1 at 3.55 Å). S3 has 2 Sn at 2.42 and 2.63 Å (91° apart) and 3 K (1 at 3.14, 1 at 3.29 and 1 at 3.36 Å). The shortest Sn–Sn distance is 3.59 Å and K–Sn 3.83 Å.", "Formation energy: −0.933 eV per atom, from bcc K (space group Im-3m), grey Sn (space group Fd-3m) and orthorhombic S₈ (space group Fddd).", "Magnetism: no moments survive from a start with parallel spins.", "Band gap (r²SCAN+rVV10): 1.88 eV, indirect, from the zone-boundary point k = (1, 0, 0) to Γ. The least direct gap is 2.14 eV, at Γ. Here k is in the reciprocal axes of the conventional cell.", "Band gap in r²SCAN+rVV10, with spin–orbit coupling: 1.89 eV, against 1.88 eV without it. With it the least direct gap is 2.14 eV.", "In r²SCAN+rVV10 the coupling raises the formation energy by 0.003 eV per atom, to −0.930."]}, "run_times": {"this_calculation": ["r²SCAN+rVV10 single point, 2 runs (18 atoms): 8 s (24 k-points, spin-polarised) and 8 s (96 k-points) on 16 vCPUs (AMD EPYC).", "r²SCAN+rVV10 single point (18 atoms, 16 k-points): 6 s on 4 vCPUs (AMD EPYC).", "r²SCAN+rVV10 relaxation (18 atoms, 24 k-points, 6 steps): 8 s on 16 vCPUs (AMD EPYC).", "r²SCAN+rVV10 single point with band energies, 2 runs (18 atoms, 24 k-points): 8 s (bands at 51 k-points) and 21 s (bands at 18 k-points) on 16 vCPUs.", "r²SCAN+rVV10+SOC single point with band energies (18 atoms, 16 k-points, bands at 11 k-points): 11 s on 16 vCPUs (AMD EPYC).", "Together these used 17 vCPU-minutes."]}}